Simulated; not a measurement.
{"formula": "Sc3Cr2Mn7", "space_group": "C2", "property": "plasma frequency and Fermi velocity", "method": {"name": "r²SCAN", "program": "The DFT code and BoltzTraP2 26.3.1", "known_error": "In our tests on 28 metals, its plasma frequencies missed the measured ones by 13% in the median and were mostly too high, most of all in the magnets Fe and FeSn, at 1.7 and 2.6 times the measured."}, "notes": ["BoltzTraP2 interpolated the bands from 1036 irreducible k-points. The sums over the Fermi surface are at 300 K, without spin–orbit coupling. The plasma frequency is Drude's, unscreened. All electrons are taken to have one mean free path λ, which isn't calculated. Correlations that make electrons heavier are left out.", "These are the figures of the magnetic order that is given, and can change much with that order.", "The remaining notes are on the crystal's structure and ground state.", "r²SCAN puts the magnetic metals Cr, Fe and Co too low in energy beside many of their compounds, so one that has been made can seem unstable, most of all where that element is among its competing phases.", "A non-collinear magnetic order, of which none was calculated, may be lower.", "r²SCAN can give a metal moments that are too large, or that the real one lacks, and can choose the wrong order.", "r²SCAN's large moments on Mn made several metals' volumes over 5% too large in our tests."], "values": {"plasma_frequency_eV": 1.03, "rms_fermi_velocity_1e5_m_per_s": 0.92, "resistivity_times_mean_free_path_1e-16_ohm_m2": 47.3, "lowest_plasma_frequency_eV": 0.84, "highest_plasma_frequency_eV": 1.18, "resistivity_times_mean_free_path_along_best_axis_1e-16_ohm_m2": 36.2, "resistivity_times_mean_free_path_along_worst_axis_1e-16_ohm_m2": 65.7}, "structure": {"cell": {"a": 9.14, "b": 5.245, "c": 8.983, "beta": 109.54}, "sites": [["Sc", "2a", 0, 0, 0], ["Sc", "4c", 0.1439, 0.972, 0.4304], ["Cr", "4c", 0.166, 0.5234, 0.9976], ["Mn", "2b", 0, 0.4943, 0.5], ["Mn", "4c", 0.0791, 0.4559, 0.2431], ["Mn", "4c", 0.1599, 0.2069, 0.749], ["Mn", "4c", 0.1781, 0.7188, 0.7468]], "relaxed_in": "r²SCAN", "starting_structure": "a calculated one from the Alexandria database"}, "ground_state": {"method": "r²SCAN", "program": "dft", "energy_above_hull_meV_per_atom": 72, "magnetic_order": "antiferromagnetic"}, "notes_on_the_results": {"notes": ["The plasma frequency is 1.18 eV at 13° from [10−1], 1.03 at 14° from [101] and 0.84 along b, with a root mean square of 1.03. On their own k-mesh, these sums have 0.80 states per eV and atom at the Fermi level.", "The resistivity times λ is 36.2 × 10⁻¹⁶ Ω m² at 12° from [10−1], 48.7 at 14° from [101] and 65.7 along b, with a harmonic mean of 47.3.", "The remaining notes are on the crystal's structure and ground state.", "The crystal's relaxation began in space group R-3m with 12 atoms in the primitive cell, and didn't keep that symmetry."]}, "run_times": {"this_property": ["r²SCAN single point with band energies, 14 runs (24 atoms, 240 k-points, spin-polarised): from 3.3 min (bands at 160 k-points) to 10 min (bands at 259 k-points) on 16 vCPUs, summing to 85 min.", "BoltzTraP2, band interpolation and Boltzmann transport, 4 runs (24 atoms, 24 bands): from 4 s (63 irreducible k-points) to 10 s (1,036 irreducible k-points) on 4 vCPUs (AMD EPYC), summing to 24 s.", "Together these used 23 vCPU-hours."]}}